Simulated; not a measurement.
{"formula": "CeEr3S6", "space_group": "P2_1/m", "property": "lattice thermal conductivity", "of": {"temperature_K": 600}, "method": {"name": "the phonons' Boltzmann equation with three-phonon, four-phonon and isotope scattering but none by spins, and wave-like tunnelling between branches, on forces from r²SCAN", "program": "Our DFT code, phono3py 4.13 and FourPhonon 1.3, with our own scripts for the force constants", "known_error": "In our test of r²SCAN near 300 K on 44 crystals that are bonded in three dimensions, it lay typically 13% above single crystals' measured values and 50% above polycrystals', and one in ten was off by a factor of 2. None of those was a metal or a magnet, or held hydrogen."}, "notes": ["The crystal is taken as perfectly ordered, and any mixing of its elements on one kind of site, as in a solid solution, would usually lower the conductivity, and greatly if their masses differ widely.", "The conductivity is a mean over directions, for the perfect lattice as it is at 0 K, whether or not that survives to this temperature.", "The force constants were fitted to the forces in 36 randomly displaced supercells, with Born charges found by perturbation theory in our DFT code with PBEsol+U, on the crystal as relaxed in that, with a U of 4 eV on Ce.", "The forces are those of the ferromagnetic state that was calculated, at 0 K. Heat that the spins carry is left out, and so is their scattering of phonons. That scattering would lower the lattice's part, above all where the spins are disordered. In our test at 300 K, MnF₂, MnO and MnTe, and NiO and Fe₂O₃ with a U, came out at 0.7 to 1.4 times their measured conductivities, but Cr₂O₃ at 3.4 times.", "The strongest bonds set the cubic forces' share, which says little of a loosely held atom.", "The carriers' medians are weighted by the heat that each mode carries, and that of the free path needn't be the product of the other two. These medians follow whichever modes still carry the heat, so more scattering can raise them.", "Branches are counted from the lowest at each wavevector.", "The phonons' mesh has 325 wavevectors, and a listed mode's share of the heat is that of all its equivalent wavevectors together. The modes nearest Γ also stand for the longer waves that the mesh misses, so their shares, and those of the lowest frequencies, depend on the mesh.", "Tunnelling between branches is in the conductivity, and is left out of the shares of the heat and of the medians.", "The 4f levels of Er, which scatter phonons and hold heat in a real crystal, are left out.", "An element's sites are numbered in the order in which the structure lists them.", "The heat capacity and the diffusivity too are the vibrations' alone.", "Wavevectors q are in the reciprocal axes of the conventional cell.", "Our tests of these vibrations against measurement had no crystal with a partly filled 4f shell in the core.", "The remaining notes are on the crystal's structure and ground state.", "Er is calculated as trivalent, with its 4f electrons held in the core, so their moment and levels are left out. Its PAW file is pslibrary's, regenerated with an added f projector that was set by agreement with VASP.", "r²SCAN leaves the 4f electron of trivalent Ce at the Fermi level, which can make an insulator a metal. A partly filled 4f shell has several states in r²SCAN, and a calculation can end in one that is up to 0.1 eV per atom above the lowest.", "Beside the open 4f shell of trivalent Ce, Eu or Yb, the gap in r²SCAN usually opens at the 4f levels, and was 4 to 8 times too narrow in our tests on five oxides.", "r²SCAN can choose the wrong magnetic order, or give one to a crystal that really has none."], "caution": "Some of these results are doubtful; see the notes after them.", "structure": {"cell": {"a": 11.007, "b": 3.965, "c": 11.265, "beta": 108.86}, "sites": [["Ce", "2e", 0.0498, 0.25, 0.1949], ["Er", "2e", 0.1611, 0.25, 0.5872], ["Er", "2e", 0.4429, 0.25, 0.3333], ["Er", "2e", 0.679, 0.25, 0.0012], ["S", "2e", 0.12, 0.25, 0.9633], ["S", "2e", 0.3935, 0.25, 0.5576], ["S", "2e", 0.478, 0.25, 0.1116], ["S", "2e", 0.7318, 0.25, 0.7709], ["S", "2e", 0.8025, 0.25, 0.2511], ["S", "2e", 0.918, 0.25, 0.5922]], "relaxed_in": "r²SCAN", "starting_structure": "a calculated one from the Materials Project"}, "values": {"conductivity_W_per_m_K": 1.8, "conductivity_by_axis_W_per_m_K": {"a": 1.3, "b": 2.2, "c": 1.7}, "isotopically_pure_conductivity_W_per_m_K": 1.8, "conductivity_in_100_nm_grains_W_per_m_K": 1.4, "conductivity_by_axis_within_one_100_nm_grain_W_per_m_K": {"a": 1.1, "b": 1.8, "c": 1.3}, "frequency_below_which_heat_is_carried_in_100_nm_grains_cm-1": {"50%": 52, "90%": 109}, "percent_of_heat_by_the_lowest_three_branches_in_100_nm_grains": 52, "lattice_thermal_diffusivity_mm2_per_s": 1.0, "isochoric_heat_capacity_MJ_per_m3_K": 1.75, "heat_carriers": {"median_free_path_nm": 18, "median_speed_km_per_s": 2.2, "median_lifetime_ps": 8.6, "percent_of_heat_capacity_that_carries_half_the_heat": 0.83}, "frequency_below_which_heat_is_carried_cm-1": {"50%": 42, "90%": 102}, "percent_of_heat_by_frequency_cm-1": {"0 to 20": 9, "20 to 40": 37, "40 to 60": 23, "60 to 80": 11, "80 to 100": 10, "100 to 120": 4, "120 to 140": 3, "over 140": 4}, "percent_of_heat_by_branch": {"1": 17, "2": 22, "3": 22, "4": 4, "5": 2, "6": 3, "7 to 60": 29}, "modes_that_carry_the_most_heat": [{"branch": 3, "at": "q = (0, 0, 1/5)", "equivalent_wavevectors": 2, "frequency_cm-1": 30, "speed_km_per_s": 4.8, "lifetime_ps": 30, "percent_of_heat": 4.4}, {"branch": 3, "at": "q = (0, 1/13, 0)", "equivalent_wavevectors": 2, "frequency_cm-1": 31, "speed_km_per_s": 4.6, "lifetime_ps": 24, "percent_of_heat": 3.5}, {"branch": 3, "at": "q = (0, 1/13, 1/5)", "equivalent_wavevectors": 4, "frequency_cm-1": 42, "speed_km_per_s": 4.3, "lifetime_ps": 12, "percent_of_heat": 2.6}, {"branch": 3, "at": "q = (1/5, 0, 0)", "equivalent_wavevectors": 2, "frequency_cm-1": 29, "speed_km_per_s": 4.4, "lifetime_ps": 20, "percent_of_heat": 2.6}, {"branch": 3, "at": "q = (1/5, 1/13, −1/5)", "equivalent_wavevectors": 4, "frequency_cm-1": 43, "speed_km_per_s": 4.1, "lifetime_ps": 9.7, "percent_of_heat": 1.9}, {"branch": 1, "at": "q = (0, 0, 1/5)", "equivalent_wavevectors": 2, "frequency_cm-1": 15, "speed_km_per_s": 2.5, "lifetime_ps": 48, "percent_of_heat": 1.9}, {"branch": 2, "at": "q = (0, 1/13, 1/5)", "equivalent_wavevectors": 4, "frequency_cm-1": 24, "speed_km_per_s": 2.6, "lifetime_ps": 24, "percent_of_heat": 1.9}, {"branch": 2, "at": "q = (1/5, 1/13, 0)", "equivalent_wavevectors": 4, "frequency_cm-1": 25, "speed_km_per_s": 2.6, "lifetime_ps": 22, "percent_of_heat": 1.8}], "heat_capacity_weighted_anharmonic_linewidth_percent_of_frequency": 3.7, "cubic_forces_at_classical_thermal_displacements_percent_of_harmonic": 24, "four_phonon_percent_of_heat_carrying_phonons_scattering": 9, "tunnelling_percent_of_conductivity": 15}, "ground_state": {"method": "r²SCAN", "program": "our DFT code", "energy_above_hull_meV_per_atom": 0, "magnetic_order_without_the_4f_moments_of_Er": "ferromagnetic", "kind_of_order_is_decided_in_this_method": false}, "notes_on_the_results": {"notes": ["The conductivity would be 9% higher without four-phonon scattering, and 1% lower in the relaxation-time approximation.", "Our own correction for the longest sound waves, which phono3py's mesh samples poorly, gives 13% of the conductivity.", "The grains' walls are taken to scatter every phonon. The conductivity in grains includes 0.26 W/(m K) of tunnelling, which was calculated again with the walls' scattering added to the modes' widths. The values by axis within one grain include tunnelling.", "Tunnelling isn't calculated again for the mean values without four-phonon scattering and with one isotope of each element, but is held at 0.26 W/(m K).", "By the fitted force constants, the lowest optical mode at Γ is 42 cm⁻¹, moving the atoms mostly along b, with 79% of its kinetic energy on Er (44% on Er1 and 22% on Er3) and 19% on S; and the lowest mode of the waves that double the cell, at q = (1/2, 0, 0), is 28 cm⁻¹, moving the atoms mostly along b, with 57% of its kinetic energy on Er (52% on Er1), 22% on S and 21% on Ce. Under 40 cm⁻¹ the fit can be off by tens of cm⁻¹, and can hide a weak instability. A mode can be low because its atoms are heavy, so these shares needn't show which atom is held most loosely.", "The fitted force constants give no imaginary phonon.", "Its harmonic spectrum, by frozen waves, isn't settled, since shifts of the atoms by about 0.003 Å changed the energy or the moments by more than harmonic forces allow. So its stability isn't known, and the same may have spoilt the numbers here.", "The remaining notes are on the crystal's structure and ground state.", "The magnetic order is undecided, since the lowest states are too close to rank with confidence.", "The gap depends on the order: in r²SCAN and on the same k-points, another state, with opposed spins and no net moment, has a gap that is 0.06 eV wider."]}, "run_times": {"this_property": ["Drawing of randomly displaced supercells: 3 s on 4 vCPUs (AMD EPYC).", "Our DFT code, r²SCAN single point, 13 runs (spin-polarised): from 10 min (200 atoms, 6 k-points) to 29 min (200 atoms, 12 k-points) on 32 vCPUs, summing to 3.9 h.", "Our DFT code, r²SCAN single point, 27 runs (spin-polarised): from 4.5 min (120 atoms, 6 k-points) to 31 min (160 atoms, 2×2×2 k-mesh) on 16 vCPUs (AMD EPYC), summing to 6.6 h.", "Our DFT code, PBEsol+U single point, 4 runs (spin-polarised): from 31 s (20 atoms, 90 k-points) to 6.7 min (40 atoms, 64 k-points) on 16 vCPUs (AMD EPYC), summing to 14 min.", "Our DFT code, PBEsol+U search for the lowest filling of the orbitals, with its SCF unconverged (40 atoms, 4 k-points, spin-polarised, light settings): 5.0 min on 4 vCPUs (AMD EPYC).", "Our DFT code, PBEsol+U relaxation, 2 runs (40 atoms, spin-polarised): 7.0 min (48 k-points, 2 steps) and 25 min (24 k-points, 15 steps) on 16 vCPUs (AMD EPYC).", "Our DFT code, PBEsol+U single point with band energies, 2 runs (20 atoms, 90 k-points, spin-polarised): 22 s (bands at 7 k-points) and 79 s (bands at 186 k-points) on 16 vCPUs (AMD EPYC).", "Our DFT code, PBEsol+U DFPT permittivity and Born charges with their ground state (20 atoms, 90 k-points, 432-point k-mesh for the field's response in a reduced basis, spin-polarised): 12 min on 32 vCPUs (Intel Xeon).", "phono3py and FourPhonon, phonon Boltzmann transport with three-phonon scattering and randomly sampled four-phonon processes, after a fit of force constants to given forces (20 atoms, 325 three-phonon q-points): 6.5 min on 16 vCPUs (AMD EPYC).", "Together these used 252 vCPU-hours."]}}